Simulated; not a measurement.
{"title": "Electromigration: the electrons' wind on dissolved Ti as it jumps into a vacancy of Ag", "method": "Plane-wave PAW DFT, at 570 eV with a Fermi–Dirac smearing of 0.1 eV and no spin–orbit coupling, in a cell of 64 sites at the cold lattice. r²SCAN relaxed this named jump's ends, from shaken starts, and its path, by a nudged elastic band of five images, and searched its start and top for lower electronic states. Other routes through the crystal weren't searched here. On a spline through that band, and with no further relaxation, 19 images (half of them by symmetry) gave self-consistent Hamiltonians on 5×5×5 k-points, which the program projected on s, p and d orbitals on 2×2×2. The highest energy is that of a parabola through the top three. The wind is from our own script, and not from that program. It sets each Hamiltonian into the infinite crystal, solves for the scattered waves at the Fermi level (broadened by 0.06 eV) to all orders, fills them as a current would with one relaxation time for all, in both spins, and sums their work on the atom and its yielding neighbours. Between images it interpolates the Hamiltonians by a cubic, and takes more points of that wherever the force peaks. PBEsol and RPBE take the same path, scaled to each one's own volume of the crystal, and start from the same spin state. In r²SCAN we ran the images again and followed the atom's d shell. A search for lower states, which alone had fewer k-points, gave a further start at the first image and the middle one. Wherever an orbital's filling changed by over 0.2 between two images, or the shell's moment by over 0.5 μB, each one's state started a run at the other, and images were added between them unless both states lasted. The lowest state found is taken at each place, to within 2 meV. Each state has its own cubic, and a switch runs along a straight line between two Hamiltonians. This is a jump in the bulk, whereas atoms in a thin line mostly move along its boundaries and faces.", "our tests": "From cells of 64 sites to ones of 108 or 125, r²SCAN's K changed by 1 to 11% for the own atoms of Al, Cu and Mo, by 9 µΩ·cm (over half of a value near zero) for Rh's, and by 40% for Ni in NiAl. From about 100 sites to twice as many, it changed by 7% for that jump and by 4% for one of Al in CuAl2. Twice as many images changed it by 2% or less for Mn in Cu and Nb in Al3Nb, by 3 and 12 µΩ·cm (17% and nearly all, of values near zero) for Ir in IrAl and Rh in RhSi, and by 6 to 48% for Co in Cu, Rh, Ir, W and Co2Si, whose electronic state seems to switch on the way. A band of 11 images changed it by at most 5% in five crooked jumps, and twice the broadening raised Mo's by 11%. On unrelaxed jumps in PBEsol, a rough second route through the program's own linear response gave the force at the top within about 15% in Cu and Al and 35% in Mo. The single relaxation time is untested, and matters most where electrons and holes nearly cancel.", "lab check": "This method missed its lab check. Against 14 firmly measured effective charges times resistivities, nearly all in noble or simple metals, the main method had the wrong sign in 1 (sodium, whose cold cell distorted), and erred by a factor of 1.7 on average, with a wrong sign counted as tenfold. Against 14 less certain ones it had the wrong sign in 4, and the factor was 3.3. In transition metals its sign was wrong in 3 of 4. Most measurements include the direct force, and laboratories differ severalfold. We found none for Ru, Mo, Rh, Ir, W or a compound.", "host": {"formula": "Ag", "structure": "fcc", "space group": "Fm-3m (225)", "a, b and c in r²SCAN, Å": [4.105, 4.105, 4.105]}, "jump": {"sites": "from the Ag site to another", "length, Å": 2.9, "in units of a, b and c": [0.0, 0.5, 0.5]}, "result": {"about": "K is the current's work over the whole jump, divided by the jump's length, the charge e and the current density. It's negative where the atom is pushed along the electrons' flow, towards the anode, and K over the metal's resistivity is the wind's part of this jump's effective charge Z*. The field's direct force isn't in it. An element's measured Z* combines all the jumps that carry it through the crystal, and a solute's also has the flow of vacancies around it.", "the wind's coefficient K, in µΩ·cm, for a current along the jump": {"r²SCAN": -441, "PBEsol": -601, "RPBE": -631}, "K with the Fermi level 0.05 eV lower and higher, in r²SCAN": [-446, -435], "direction": "As calculated, with the current along the jump, the wind pushes it along the electrons' flow in each method, and their range is 34% of their mean. This record's doubts may reach the sign too.", "the size of its mean force at 10 MA/cm², in r²SCAN, eV/µm": 0.44, "the highest energy over the start, with no current, eV": {"r²SCAN": 0.55, "PBEsol": 0.66, "RPBE": 0.56}, "rates": {"about": "The common logarithm of (kT/h) exp(−E/kT), per second, for this jump once the vacancy is there, with the highest energy as E. The prefactor is assumed, so it may be a power of ten or two off. In our tests, larger cells changed such barriers by up to 7%, or by up to about 2.5 powers of ten at 105 °C.", "105 °C": {"r²SCAN": 5.6, "PBEsol": 4.1, "RPBE": 5.4}, "400 °C": {"r²SCAN": 9.0, "PBEsol": 8.2, "RPBE": 9.0}}}, "along the path, in r²SCAN": {"the atom's progress along the jump at each image, Å": [0.04, 0.15, 0.27, 0.41, 0.57, 0.74, 0.92, 1.1, 1.28, 1.45, 1.63, 1.8, 1.98, 2.16, 2.34, 2.49, 2.63, 2.75, 2.86], "energy at each image, eV": [0.0, 0.0, 0.04, 0.1, 0.2, 0.32, 0.44, 0.5, 0.54, 0.55, 0.54, 0.5, 0.44, 0.32, 0.2, 0.1, 0.04, 0.0, 0.0], "K in each stretch between images, µΩ·cm": [-436, -583, -488, -468, -458, -448, -429, -417, -409, -406, -419, -429, -448, -456, -470, -488, -587, -433], "its nearest atoms in r²SCAN, Å": {"at the start": ["4 Ag at 2.85", "2 Ag at 2.87", "4 Ag at 2.90", "1 Ag at 2.91"], "at the top": ["1 Ag at 2.67", "3 Ag at 2.68", "2 Ag at 3.08", "2 Ag at 3.09"]}, "its moment at each image, μB": [1.5, 1.5, 1.5, 1.5, 1.6, 1.6, 1.6, 1.6, 1.6, 1.6, 1.6, 1.6, 1.6, 1.6, 1.6, 1.5, 1.5, 1.5, 1.5], "the whole defect's resistivity, µΩ·cm per at.%": {"by our script, with Ziman's formula, along the jump": {"at the start": 9.35, "at the middle image": 6.3}, "at the start, as a mean over directions": {"by that formula": 9.91, "by the program's own solver, in r²SCAN": 9.3}}}, "the states of the atom's d shell": {"our tests": "Our tests above were made without following the states. With that, about 30% more images changed r²SCAN's K by at most 2 µΩ·cm (4%) for Co in Cu, Rh, Ir and W. A state that no start or search reaches would still be missed.", "r²SCAN": {"self-consistent runs": 19, "switches in the path's first half": [{"the atom's progress, Å": 0.15, "made": "where the two states' energies cross or tie", "largest change in one orbital's filling (or 0.4 of that in the moment, if more)": 0.26, "its share of K, with its mirror image's, µΩ·cm": -6}, {"the atom's progress, Å": 0.97, "made": "where the two states' energies cross or tie", "largest change in one orbital's filling (or 0.4 of that in the moment, if more)": 0.31, "its share of K, with its mirror image's, µΩ·cm": 2}]}}, "doubts": ["Some of these results are doubtful; see the notes after them."], "series": ["The electrons' wind on dissolved Ti in conductors for wiring", "The electrons' wind on atoms that jump 2.90 Å into a vacancy of Ag"], "structures, in r²SCAN": {"crystal": {"primitive vectors, Å": [[0.0, 2.0523, 2.0523], [2.0523, 0.0, 2.0523], [2.0523, 2.0523, 0.0]], "atoms, Å": ["Ag 0 0 0"], "supercell, in primitive vectors": [[4, 0, 0], [0, 4, 0], [0, 0, 4]]}, "the jump's two sites, Å": [[0.0, 0.0, 0.0], [0.0, 2.0523, 2.0523]], "the atom and its nearest at the start, from its first site": ["Ti -0.002 0.029 0.032", "Ag -2.017 0.031 2.042", "Ag -2.016 2.04 0.032", "Ag 2.017 2.037 0.034", "Ag 2.017 0.03 2.042", "Ag 0 -2.02 2.044", "Ag -0.001 2.041 -2.02", "Ag -2.037 -2.035 0.001", "Ag 2.035 -2.033 0.002", "Ag -2.036 0.001 -2.038", "Ag 2.037 0.003 -2.036", "Ag 0.001 -2.029 -2.031", "Ag 0 0.033 4.071", "Ag 0.003 4.07 0.034", "Ag -4.1 0.001 0.001", "Ag 4.101 0.004 0.005", "Ag -0.003 -4.103 0.006", "Ag 0 0.006 -4.104"], "the atom and its nearest at the top, from its first site": ["Ti 0 1.026 1.026", "Ag 2.226 2.076 -0.022", "Ag 2.224 -0.025 2.077", "Ag -2.226 -0.023 2.074", "Ag -2.224 2.078 -0.025", "Ag -0.005 -1.908 1.977", "Ag 0.005 3.96 0.075", "Ag 0 1.978 -1.911", "Ag 0 0.074 3.964", "Ag -2.024 2.038 4.032", "Ag 2.024 0.014 -1.979", "Ag -2.024 4.033 2.038", "Ag 2.024 -1.981 0.014", "Ag -2.027 -1.982 0.012", "Ag -2.027 0.015 -1.984", "Ag 2.027 4.035 2.04", "Ag 2.027 2.038 4.037", "Ag -0.001 -2.011 -2.013", "Ag 0.001 4.064 4.065"]}, "notes_on_the_results": {"doubts": ["In r²SCAN the atom's d shell abruptly changes its filling, so K is rough. The straight line between two Hamiltonians is an assumption, and these runs can't say whether a real atom has such states. ", "The functionals differ widely here. A magnetic defect's scattering depends on how near each puts its spin-split levels to the Fermi level, so the first one's value is no surer than the others'.", "The search found moments, which the wind's runs have, but the path was relaxed without them."]}, "run_times": ["r²SCAN relaxation of the perfect crystal (1 atoms): 7 s on 8 vCPUs (AMD EPYC).", "r²SCAN relaxations and nudged elastic band in the DFT code (63 atoms): 2,314 s on 16 vCPUs (AMD EPYC).", "r²SCAN single points along a jump, with their models in local orbitals, in the DFT code (63 atoms): 9,115 s on 16 vCPUs (Intel Xeon).", "r²SCAN single points along a jump, with their models in local orbitals, in the DFT code (63 atoms): 1,038 s on one H100.", "PBEsol stresses of the perfect crystal, for its volume, in the DFT code (1 atoms): 8 s on 8 vCPUs (AMD EPYC).", "PBEsol single points along a jump, with their models in local orbitals, in the DFT code (63 atoms): 2,429 s on 16 vCPUs (AMD EPYC).", "RPBE stresses of the perfect crystal, for its volume, in the DFT code (1 atoms): 8 s on 8 vCPUs (AMD EPYC).", "RPBE single points along a jump, with their models in local orbitals, in the DFT code (63 atoms): 3,558 s on 16 vCPUs (AMD EPYC).", "r²SCAN residual resistivity in the DFT code (63 atoms): 800 s on 16 vCPUs (Intel Xeon 6975P-C)."]}